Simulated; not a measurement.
{"formula": "VRh", "space_group": "Cmmm", "property": "magnetic ground state among collinear orders", "method": {"name": "r²SCAN", "program": "dft", "known_error": "On metals of V to Ni other than oxides and halides in our tests, it told rightly whether a magnet has a net moment or is an antiferromagnet in 82 of 96, made strong magnets' net moments 14% too large on average, and gave moments to 13 of 22 that have no magnetic order. Its competing phases and elements may have used any of our builds. Put on one zero, their energies agreed within 0.13 meV per atom in nine of ten, but about one magnetic run in fifty ended in another state."}, "notes": ["The moments are spins alone, and a site's is that within a sphere whose radius is about 0.4 of its atom's shortest bond.", "A label such as V1 counts that element's sites, in the structure's order.", "A crystal with this formula and space group has been made, but this one began from another, predicted structure, and needn't have the same arrangement of atoms.", "Plain r²SCAN's moments in the antiferromagnetic metals that we tested were about right where the measured ones are large, but 1 to 2 μB too high where those are about 2 μB or less. Plain r²SCAN also gives moments, small or large, to many metals that have no magnetic order."], "caution": "Some of these results are doubtful; see the notes after them.", "structure": {"cell": {"a": 6.927, "b": 11.267, "c": 2.781}, "sites": [["V", "2a", 0, 0, 0], ["V", "2b", 0.5, 0, 0], ["V", "4i", 0, 0.2213, 0], ["Rh", "8q", 0.2225, 0.3712, 0.5]], "relaxed_in": "r²SCAN", "starting_structure": "a guess, made by putting other elements into another crystal's structure, and relaxing or resizing it with learned potentials"}, "values": {"magnetic_order": "antiferromagnetic", "kind_of_order_is_decided_in_this_method": true, "net_moment_μB_per_formula_unit": 0.0, "site_moments_μB": {"V1": [0.77, -0.77], "V2": [0.78, -0.78], "V3": [0.81, -0.81], "Rh": [0.03, -0.03]}, "list_of_orders": [{"order": "spins opposed in all of the V1–V3 pairs at 2.50 Å, none of the V1–V1 pairs at 2.76 Å, none of the V2–V3 pairs at 3.09 Å, none of the V3–V3 pairs at 3.54 Å and none of the V2–V2 pairs at 6.59 Å (0.3 to 0.7 μB on V)", "energy_meV_per_magnetic_atom": -0.2}, {"order": "the ground state's order (spins opposed in all of the V1–V3 pairs at 2.50 Å, none of the V1–V1 pairs at 2.76 Å, all of the V2–V3 pairs at 3.09 Å, all of the V3–V3 pairs at 3.54 Å and all of the V2–V2 pairs at 6.59 Å)", "energy_meV_per_magnetic_atom": -0.1}, {"order": "spins opposed in all of the V2–V2 pairs at 6.59 Å (0.7 μB on only 1/4 of the V)", "energy_meV_per_magnetic_atom": -0.1}, {"order": "parallel spins (0.2 to 0.7 μB on V)", "energy_meV_per_magnetic_atom": 0}]}, "ground_state": {"method": "r²SCAN", "program": "dft", "energy_above_hull_meV_per_atom": 19}, "notes_on_the_results": {"notes": ["By their coarse meshes of k-points, the list's energies can be several meV off.", "The crystal lies 19 meV per atom above another structure of this formula, one from the Materials Project in space group Cmmm too but with its atoms arranged differently.", "Spins are opposed in all of the V1–V3 pairs at 2.49 Å and in none of the V1–V1 pairs at 2.78 Å. The spins form alternating (120) layers, 2.2 Å apart. DFT often gives a metal weak moments that the real one lacks, so this one's may not be real.", "This is the lowest state found from 17 collinear starts. The list's distances and energies, per V, are from rougher runs with fewer k-points, on the structure relaxed from parallel spins. With the two compared states relaxed and with the full k-points, this state lies 4.7 meV per V below the state whose large V spins are parallel. The order that is lowest in the list ends 4.7 meV per V above this one. The list leaves out further states, from +4.0 up."]}}